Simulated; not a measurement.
{"formula": "V2Fe3Si", "space_group": "P6_3/mmc", "property": "relaxed structure and formation energy", "method": {"name": "r²SCAN", "program": "dft", "known_error": "On magnetic metals in our tests, it missed measured formation enthalpies by 0.08 eV per atom and volumes by 2% on average. Its competing phases and elements may have used any of our builds. Put on one zero, their energies agreed within 0.13 meV per atom in nine of ten, but about one magnetic run in fifty ended in another state."}, "notes": ["A learned potential took the relaxation's first steps, and DFT finished it. No distortion of lower symmetry was looked for, except any that an order of spins or orbitals brings, so the crystal may be unstable against one.", "The hull is built from a list of measured and predicted phases of these elements, in the same method. Most of those were relaxed by a learned potential and then loosely by DFT, which in a few left the potential's cell as it was.", "In our tests the cohesive energies of 22 transition metals missed by 0.4 eV per atom on average, and a compound carries its elements' errors in proportion.", "The states at the Fermi level are averaged over about 0.1 eV.", "The formation energy is relative to bcc V, ferromagnetic bcc Fe and diamond Si.", "Our list of phases has no other structure of this formula, so none was compared.", "r²SCAN puts the magnetic metals Cr, Fe and Co too low in energy beside many of their compounds, so one that has been made can seem unstable, most of all where that element is among its competing phases. In our tests, the formation energies of CoSb, Co₂P, Zr₂Co, HfCo₂, FeGe, FeSi and Cr₃Si lay about 0.1 to 0.2 eV per atom above measured ones, but those of Pt's alloys with Cr or Fe (CrPt₃, FePt, FePt₃ and Fe₃Pt) lay about as far below.", "r²SCAN can give a metal moments that are too large, or that the real one lacks, and can choose the wrong order."], "caution": "Some of these results are doubtful; see the notes after them.", "structure": {"cell": {"a": 4.674, "c": 7.664}, "sites": [["V", "4f", "1/3", "2/3", 0.0624], ["Fe", "6h", 0.8284, 0.6568, 0.25], ["Si", "2a", 0, 0, 0]], "relaxed_in": "r²SCAN", "before_relaxation": {"source": "a calculated one from the Alexandria database", "space_group": "P6_3/mmc", "cell": {"a": 4.686, "c": 7.527}, "sites": [["V", "4f", "1/3", "2/3", 0.0667], ["Fe", "6h", 0.8279, 0.6558, 0.25], ["Si", "2a", 0, 0, 0]]}}, "values": {"formation_energy_eV_per_atom": -0.229, "energy_above_hull_meV_per_atom": 86, "cohesive_energy_eV_per_atom": 4.9, "band_gap_eV": 0.0, "states_at_fermi_level_per_eV_per_atom": 0.96, "unenhanced_sommerfeld_coefficient_mJ_per_K2_per_mol_of_atoms": 2.26, "density_g_per_cm3": 6.81, "volume_Å3_per_atom": 12.08, "magnetic_order": "antiferromagnetic", "kind_of_order_is_decided_in_this_method": false, "net_moment_μB_per_formula_unit": 0.0, "dimensions_of_bonding": 3, "is_polar": false, "nearest_neighbours_Å": {"Fe–Fe": 2.27, "Fe–Si": 2.37, "V–Fe": 2.73}, "neighbours": {"V": "9 Fe (3 at 2.73 and 6 at 2.74 Å), 3 Si at 2.74 Å and 4 V (3 at 2.86 and 1 at 2.88 Å)", "Fe": "4 Fe (2 at 2.27 and 2 at 2.41 Å), 2 Si at 2.37 Å and 6 V (2 at 2.73 and 4 at 2.74 Å) [icosahedron]", "Si": "6 Fe at 2.37 Å and 6 V at 2.74 Å [icosahedron]"}, "shortest_distances_of_other_pairs_Å": {"Si–Si": 3.83}, "lowest_mixture_of_other_formulas": [{"formula": "VFe7", "space_group": "I4/mmm", "share_of_atoms": 0.533, "formation_energy_eV_per_atom": -0.08, "structure_is_from": "our own calculations"}, {"formula": "V5Si3", "space_group": "I4/mcm", "share_of_atoms": 0.4, "formation_energy_eV_per_atom": -0.622, "structure_is_from": "the Materials Project"}, {"formula": "Fe2VSi", "space_group": "Fm-3m", "share_of_atoms": 0.067, "formation_energy_eV_per_atom": -0.363, "structure_is_from": "the Materials Project"}], "energy_above_that_mixture_meV_per_atom": 86}, "notes_on_the_results": {"notes": ["The magnetic order is undecided, since the lowest states are too close to rank with confidence."]}, "run_times": {"relaxation_and_ground_state": ["The learned potential PET-OMat, first guess at the structure, which DFT may not use (12 atoms): 11 s on 4 vCPUs (AMD EPYC).", "r²SCAN single point, 8 runs (12 atoms): from 8 s (75 k-points, spin-polarised) to 31 s (245 k-points, spin-polarised, light settings) on 4 vCPUs (AMD EPYC), summing to 2.2 min.", "r²SCAN single point, 17 runs (spin-polarised): from 12 s (12 atoms, 847 k-points) to 56 s (24 atoms, 160 k-points, light settings) on 16 vCPUs (AMD EPYC), summing to 7.0 min.", "r²SCAN relaxation, 4 runs (12 atoms, 320 k-points, spin-polarised): from 10 s (6 steps) to 72 s (9 steps) on 16 vCPUs (AMD EPYC), summing to 1.8 min.", "r²SCAN single point, 2 runs (12 atoms, spin-polarised, light settings): 3.0 min (245 k-points) and 3.0 min (320 k-points) on 4 vCPUs (AMD EPYC).", "r²SCAN single point with band energies (12 atoms, 847 k-points, bands at 138 k-points, spin-polarised): 25 s on 16 vCPUs (AMD EPYC).", "Together these used 3.0 vCPU-hours."]}}